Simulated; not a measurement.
{"formula": "La(OH)3", "space_group": "P6_3/m", "property": "Seebeck coefficient against doping and temperature", "of": {"carriers": "holes"}, "method": {"name": "Boltzmann equation at a constant relaxation time, on HSE06's bands with spin–orbit coupling, as our own script fitted them to its levels and r²SCAN's", "program": "The DFT code and BoltzTraP2 26.3.1", "known_error": "In our only tests with gaps over 1 eV in r²SCAN, on three oxides and TiCoSb, whose gaps reach 2.2 eV, it fell short of all 14 measured coefficients, typically by a third."}, "notes": ["BoltzTraP2 interpolated the bands from 72 k-points that symmetry leaves distinct, and misses further points near the edges by about 1 meV.", "Each mass is that of one parabolic band with as many holes and the same conductivity or Seebeck coefficient.", "The values without an axis are for grains of all orientations side by side.", "While one sign of carrier conducts, the coefficient depends on how the relaxation time changes with energy, and not on its length. The second set of values has scattering in proportion to the density of states, which in doped crystals missed measurements by more, nearly always falling short, and sometimes had the wrong sign.", "The highest power factor is sought among the dopings of 10¹⁷ to 10²¹ per cm³ that give the coefficient the carriers' own sign, and leave the Fermi level within 0.5 eV of the gap.", "Doping only moves the Fermi level in the static crystal's bands, which is crude at 10²¹ per cm³. Phonon drag and polarons are left out, and whether the crystal can be so doped or so heated isn't calculated.", "The remaining notes are on the crystal's structure and ground state.", "The gap in r²SCAN is typically 20 to 30% too narrow, by our tests."], "structure": {"cell": {"a": 6.552, "c": 3.841}, "sites": [["La", "2c", "1/3", "2/3", 0.25], ["O", "6h", 0.3913, 0.082, 0.25], ["H", "6h", 0.2762, 0.1324, 0.25]], "relaxed_in": "r²SCAN", "starting_structure": "a calculated one from the Materials Project"}, "values": {"net_doping_per_cm3": [1e+18, 1e+19, 1e+20, 1e+21], "seebeck_coefficient_microvolt_per_K": {"300 K": [528, 332, 152, 53], "600 K": [632, 434, 244, 102], "900 K": [701, 503, 309, 142]}, "seebeck_coefficient_with_scattering_by_density_of_states_microvolt_per_K": {"300 K": [468, 273, 99, -1], "600 K": [559, 362, 171, 21], "900 K": [618, 420, 226, 55]}, "seebeck_coefficient_by_axis_microvolt_per_K": {"a": {"300 K": [535, 339, 161, 66], "600 K": [648, 451, 261, 114], "900 K": [716, 518, 323, 150]}, "c": {"300 K": [524, 327, 146, 38], "600 K": [619, 421, 230, 88], "900 K": [687, 489, 296, 134]}}, "conductivity_over_relaxation_time_1e18_per_ohm_m_s": {"300 K": [0.022, 0.22, 2.1, 14], "600 K": [0.018, 0.18, 1.7, 12], "900 K": [0.014, 0.14, 1.3, 10]}, "conductivity_over_relaxation_time_by_axis_1e18_per_ohm_m_s": {"a": {"300 K": [0.013, 0.13, 1.3, 11], "600 K": [0.012, 0.12, 1.1, 9.6], "900 K": [0.0098, 0.098, 0.96, 8.1]}, "c": {"300 K": [0.04, 0.4, 3.7, 20], "600 K": [0.03, 0.3, 2.8, 18], "900 K": [0.022, 0.22, 2.1, 15]}}, "fermi_level_below_the_valence_band_top_eV": {"300 K": [-0.1, -0.03, 0.04, 0.2], "600 K": [-0.25, -0.13, 0.0, 0.18], "900 K": [-0.45, -0.27, -0.08, 0.14]}, "conductivity_mass_in_electron_masses": {"300 K": [1.3, 1.3, 1.4, 2.1], "600 K": [1.6, 1.6, 1.7, 2.3], "900 K": [2.0, 2.1, 2.1, 2.7]}, "seebeck_mass_in_electron_masses": {"300 K": [1.3, 1.3, 1.3, 1.8], "600 K": [1.5, 1.5, 1.5, 1.8], "900 K": [1.7, 1.7, 1.7, 1.9]}, "highest_power_factor_over_relaxation_time_1e10_W_per_m_K2_s": {"300 K": 4.8, "600 K": 13, "900 K": 21}, "doping_at_that_power_factor_per_cm3": {"300 K": 1e+20, "600 K": 5e+20, "900 K": 8e+20}, "seebeck_coefficient_at_that_power_factor_microvolt_per_K": {"300 K": 139, "600 K": 133, "900 K": 154}, "gap_of_these_bands_eV": 5.4}, "ground_state": {"method": "r²SCAN", "program": "dft", "energy_above_hull_meV_per_atom": 0, "magnetic_order": "none"}, "notes_on_the_results": {"notes": ["The bands are r²SCAN's, corrected by a fit to HSE06's own levels at 52 k-points. Near the edges the fit misses a point that is left out of it by about 5 meV, on average.", "The bands have a gap of 5.40 eV, against a gap of 4.28 eV in r²SCAN with spin–orbit coupling. HSE06 places f bands only roughly, so these results would be unreliable if the narrow f bands of La lay near a band edge, which this calculation doesn't tell.", "Within 0.3 eV of their top, the valence bands have maxima at Γ (one valley)."]}, "run_times": {"this_property": ["r²SCAN+SOC single point with band energies, 3 runs (14 atoms, 96 k-points): from 5 s (bands at 9 k-points) to 15 s (bands at 48 k-points) on 16 vCPUs, summing to 33 s.", "Gaussian-process model of a hybrid's correction to the bands, 3 runs: 1 s each on 4 vCPUs (AMD EPYC), summing to 3 s.", "HSE06+SOC single point with band energies, 2 runs (14 atoms, 45 k-points, light settings): 2.2 min (bands at 24 k-points) and 2.9 min (bands at 19 k-points) on 16 vCPUs (Intel Xeon).", "BoltzTraP2, band interpolation and Boltzmann transport (14 atoms, 7 bands, 72 irreducible k-points): 3 s on 4 vCPUs (AMD EPYC).", "BoltzTraP2, band interpolation and search for valleys (14 atoms, 7 bands, 72 irreducible k-points): 1 s on 4 vCPUs (AMD EPYC).", "Together these used 90 vCPU-minutes."]}}